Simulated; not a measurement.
{"step": "Ir(hfac)(CO)2* → Ir(hfac)(CO)* + CO*", "covered_by": "Zn*, 25 in the cell, or 15.5 a nm²", "abbreviations": {"hfac": "hexafluoroacetylacetonate, C5HO2F6"}, "face": "Ir(111)", "about": "Part of a network of reactions for the thermal atomic layer deposition of Ir on itself. The slab was cut from the crystal at rev-vdW-DF2's lattice (a = 3.859 Å), and is 11.1 Å thick, with its lowest 67% of atoms held. In rev-vdW-DF2's tests of this slab with Cl, CO and an adatom, a finer k-mesh than the energies' moved an energy of adsorption by up to 0.02 eV (1.0%), a wider cell (where the site was the same) by 0.05 eV (2.3%), and more held layers by 0.06 eV (2.9%), where the percentages are of those energies' mean size.", "method": "Plane-wave PAW DFT in our DFT code. rev-vdW-DF2 made the structures and vibrations, from starts that learned potentials proposed, and r²SCAN+rVV10, optB88-vdW and RPBE are single points on those structures. optB88-vdW is close kin to rev-vdW-DF2, so their agreement shows little. RPBE has no dispersion, so it binds large fragments too weakly, to the slab and to each other. A star marks what is adsorbed. Energies are electronic, with no zero-point energy unless they say so. PET-MAD ran with D3 dispersion. The slab is Ir150, with its lowest 100 atoms held, in a cell of 1.61 nm² by 32.5 Å, with a dipole correction. Its k-mesh is 2×2 shifted for structures and 3×3 shifted for energies, which are extrapolated from a Gaussian smearing of 0.2 eV. Each energy had a search for lower electronic states. rev-vdW-DF2's also tested for a magnet, and the other methods have spin only where it found one. In a bond or a structure the slab's atoms are marked (s) and the layer's (l), and z is from the slab's highest atom under the layer alone. Atoms count as bonded within 1.22 times the sum of their covalent radii plus 0.1 Å, and hollows of different stacking aren't told apart. Wavenumbers are with the slab held still, so by the reduced mass the stretch of a bond to one of its atoms is too low, by up to about half where that atom is much the lighter. The layer is held still too, so the stretch of a heavy atom's bond to one of its light atoms can be several times too low. The layer serves as the surface. Its atoms stay near their places in the lowest arrangement found in which all touch the slab, and none of the slab's moves by over about 1.8 Å. Each energy is taken against that layer alone. Whatever the equation names is added to the whole layer. Whether such a layer would form, or last at a process's temperature, isn't tested here. Each reactant and product is at its lowest found, in a cell of its own with the whole layer.", "the_layer_alone_in_rev-vdW-DF2": {"copies_by_their_bonds": {"Zn to 3 Ir": 25}, "contacts_of_bonding_length_between_copies": {"Zn–Zn": 75}}, "search": "The learned potential PET-MAD began 18 scans and 40 guesses with the bonds half made, and refined the lowest. DFT tried 4 of its lowest paths, and a lower one may exist. Moves between sites are taken to be faster than the step.", "known_errors": ["Against 15 barriers of small molecules on Ru, Rh, Ir and NiAl, derived from measurements (three are those of functionals that match molecular beams, one of them RPBE), the mean absolute error was 0.41 eV (46% of the mean size) in rev-vdW-DF2, 0.50 (55%) in r²SCAN+rVV10, 0.35 (39%) in optB88-vdW and 0.16 (18%) in RPBE. On average rev-vdW-DF2 put the 7 from the gas 0.56 eV (77%) too low, the 5 splittings on the surface 0.29 eV (31%) too low and the 3 recombinations 0.28 eV (22%) too high. In rev-vdW-DF2, 29 differences between them of over 0.2 eV (0.87 on average) were 58% off, and 86% had the right sign. So rev-vdW-DF2 missed our pass mark (0.2 eV and 25%, with differences under 50% off and 85% right in sign). RPBE met it. Trends between faces are barely tested. No measured case had a halogen, a precursor or a large ligand, or was on Mo or a silicide.", "In all 26 whole reactions that were checked against tabulated enthalpies (of metal halides, carbonyls and RuO₄), all four methods put the way from the gaseous precursor to the film too far uphill, by a mean 1.6 to 1.9 eV a molecule (47% to 57% of the mean size). Their spread doesn't show this error, and how it's shared among the steps is unknown.", "That check is of clean faces. Among spectators only two values were checked, water's binding among O on Ru and CO's barrier to burning among O on Rh (with 0.44 of a layer, against the measured 0.5), and the mean absolute error was 0.18 eV (20% of the mean size) in rev-vdW-DF2, 0.33 (37%) in r²SCAN+rVV10, 0.18 (21%) in optB88-vdW and 0.27 (30%) in RPBE. These are too few for a pass.", "A lower arrangement may exist. A fragment that is no step's reactant has seldom had such a start.", "Of 161 random states and tops on covered faces, a search twice as long from another seed found one lower by over 0.1 eV for 29 (18%), by 1.12 eV at most, and only a higher one for 25. It found one for 1 of the 2 that had none.", "In 14 random cases with no spin in the narrower cells, VASP's r²SCAN+rVV10 gave the saddles' heights over their two ends within 0.008 eV of this program's on average (1.0% of their mean size), and 0.04 eV at worst."], "outcome": "The top is a saddle that was converged on DFT's forces, with a negative curvature along its mode. DFT relaxations from its two sides gave the structures before and after it. Those could stop at 0.05 eV/Å, so either may be a shelf and no true minimum.", "top_above_the_reactants_eV": {"covered": {"r²SCAN+rVV10": 1.26, "optB88-vdW": 1.29, "RPBE": 1.46}, "clean": {"rev-vdW-DF2": 0.32, "r²SCAN+rVV10": 0.28, "optB88-vdW": 0.3, "RPBE": 0.22}}, "top_above_the_free_molecule_eV": {"covered": {"r²SCAN+rVV10": -0.44, "optB88-vdW": -0.04, "RPBE": 2.58, "signs": "differ"}, "clean": {"rev-vdW-DF2": -2.53, "r²SCAN+rVV10": -3.34, "optB88-vdW": -2.54, "RPBE": 0.15}}, "rise_of_the_top_from_the_clean_face_eV": {"r²SCAN+rVV10": 2.9, "optB88-vdW": 2.5, "RPBE": 2.43, "signs": "agree"}, "rates": {"about": "By transition-state theory, at kT/h over the highest in free energy of the top and the two sides, with no tunnelling, diffusion or count of equivalent paths. Where two fragments meet, a constant is per site, and is to be multiplied by both coverages. The adsorbate's atoms vibrate harmonically on a rigid slab, with imaginary modes and those under 50 cm⁻¹ raised to that, which understates the entropy of what is loosely bound. They leave out the layer's own vibrations and the entropy of its arrangements. The products apart have no energy here, so no rise to them is counted.", "°C": [200, 300, 400], "forward": {"rev-vdW-DF2_zero_point_change_to_the_top_eV": -0.05, "rev-vdW-DF2_prefactor_over_the_top_at_300_°C_per_s": "5.1e+12", "log10_rate_constant_per_s": {"rev-vdW-DF2": [-0.5, 1.9, 3.5], "r²SCAN+rVV10": [-0.3, 2.1, 3.7], "optB88-vdW": [-0.5, 1.9, 3.5], "RPBE": [-2.3, 0.3, 2.2], "range": [2.0, 1.8, 1.5], "range_without_RPBE": [0.2, 0.2, 0.2]}}, "from_the_gas": {"about": "Of an ideal gas that is trapped at every collision, and then either leaves or takes this step, on 15 sites a nm².", "collisions_per_site_and_s_at_10_Pa": [3800.0, 3400.0, 3200.0], "log10_chance_per_collision": {"rev-vdW-DF2": [-7.4, -7.0, -6.7], "r²SCAN+rVV10": [-0.8, -1.6, -2.1], "optB88-vdW": [-5.0, -5.0, -5.0], "RPBE": [-32.9, -28.1, -24.7], "range": [32.1, 26.5, 22.6], "range_without_RPBE": [6.6, 5.4, 4.6]}}}, "in_rev-vdW-DF2": {"apart": {"Ir(hfac)(CO)2*": "Ir to 3 Zn; O to 3 Zn"}, "along_the_path": {"before": {"parting_Ir1–C4_Å": 1.93, "bonded": "Ir to 3 Zn; O to 3 Zn"}, "top": {"eV_against_the_top_on_the_structures_mesh": 0.0, "parting_Ir1–C4_Å": 2.87, "bonded": "Ir to 3 Zn; C to 1 Zn; O to 3 Zn"}, "after": {"eV_against_the_top_on_the_structures_mesh": -0.06, "parting_Ir1–C4_Å": 3.58, "bonded": "Ir to 3 Zn; C to 1 Zn; O to 3 Zn"}}, "at_the_top": {"bonds_to_the_slab_Å": {"Ir1–Zn(l)": [2.61, 2.67, 2.68], "C4–Zn(l)": [2.07], "O11–Zn(l)": [2.1, 2.1, 2.14]}, "own_bonds_Å": {"Ir1–C2": 1.83, "C2–O3": 1.17, "C4–O5": 1.16, "Ir1–O6": 2.08, "O6–C7": 1.34, "C7–C8": 1.35, "Ir1–C10": 2.15, "C8–C10": 1.5, "C10–O11": 1.46, "C10–C12": 1.53, "C12–F13": 1.36, "C12–F14": 1.36, "C12–F15": 1.35, "C7–C16": 1.52, "C16–F17": 1.35, "C16–F18": 1.36, "C16–F19": 1.35}, "bader_charge_e": -1.75, "bader_charges_e": {"Ir1": 0.26, "C2": 0.85, "O3": -1.11, "C4": 0.83, "O5": -1.08, "O6": -1.08, "C7": 0.58, "C8": -0.02, "C10": 0.35, "O11": -1.08, "C12": 1.72, "F13": -0.62, "F14": -0.65, "F15": -0.63, "C16": 1.74, "F17": -0.61, "F18": -0.65, "F19": -0.63}, "work_function_eV": {"the_layer_alone": 4.69, "with_it": 5.27}, "wavenumbers_cm-1": "85i 27 35 39 44 57 61 76 78 90 95 105 127 129 143 161 179 217 227 243 257 278 286 295 336 362 399 452 467 488 495 509 541 559 566 577 628 664 673 704 751 784 845 912 1025 1056 1065 1085 1104 1117 1189 1239 1306 1611 1904 1946 3103"}}, "notes": ["Ir(hfac)(CO)2* is bound differently on the clean face (Ir to 3 Ir; C to 1 Ir (×4)), so the two faces' values are of unlike states.", "Ir(hfac)(CO)2* is taken as it lands from the gas, with no full bond from its Ir to the slab. A form with one may be much lower, and may be the one in which it lands on another face.", "In RPBE the reactant lies above the free molecule at this structure, so barriers and rates from that state mean little there."], "run_times": ["a search for a fragment's layers with the learned potential PET-MAD (179 atoms): 5,122 s on 16 vCPUs (AMD EPYC).", "anneals by molecular dynamics, and relaxations with a learned potential, and not DFT (175 atoms): 144 s on one shared H100.", "relaxations with a learned potential, and not DFT (175 atoms): 4 s on one shared H100.", "rev-vdW-DF2 relaxation of a slab in our DFT code, 2 runs (175 atoms): 151 to 372 s each on 16 vCPUs (AMD EPYC, Intel Xeon).", "a run of our DFT code that needed more memory, 3 runs (175 to 194 atoms): 319 to 1,212 s each on 16 vCPUs (AMD EPYC, Intel Xeon).", "rev-vdW-DF2 single point on a slab in our DFT code, with a search for lower electronic states, 2 runs (175 atoms): 772 to 1,021 s each on 32 vCPUs (AMD EPYC).", "a search for a fragment's poses with the learned potential PET-MAD (194 atoms): 2,904 s on 16 vCPUs (AMD EPYC).", "a search for a step's saddles with the learned potential PET-MAD (194 atoms): 3,470 s on 16 vCPUs (Intel Xeon).", "rev-vdW-DF2 search for a saddle and its ends in our DFT code, with the learned potential PET-MAD choosing the steps (194 atoms): 7,684 s on 16 vCPUs (Intel Xeon).", "r²SCAN+rVV10 single point on a slab in our DFT code, with a search for lower electronic states, 2 runs (175 to 194 atoms): 1,300 to 4,533 s each on 16 vCPUs (Intel Xeon).", "optB88-vdW single point on a slab in our DFT code, with a search for lower electronic states, 2 runs (175 to 194 atoms): 674 to 932 s each on 16 vCPUs (Intel Xeon).", "RPBE single point on a slab in our DFT code, with a search for lower electronic states, 2 runs (175 to 194 atoms): 324 to 680 s each on 16 vCPUs (Intel Xeon).", "rev-vdW-DF2 single point on a slab in our DFT code, with a search for lower electronic states (175 atoms): 173 s on 16 vCPUs (Intel Xeon).", "a run of our DFT code that needed more memory (194 atoms): 1,396 s on 32 vCPUs (AMD EPYC).", "rev-vdW-DF2 single point on a slab in our DFT code, with a search for lower electronic states (194 atoms): 1,045 s on 60 vCPUs (Intel Xeon).", "rev-vdW-DF2 force constants of an adsorbate by finite differences in our DFT code, 4 runs (194 atoms): 2,102 to 7,231 s each on 16 vCPUs (AMD EPYC, Intel Xeon)."]}